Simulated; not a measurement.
{"formula": "Ca2NiRuSn4", "space_group": "Amm2", "property": "orbital make-up of the electronic states", "method": {"name": "r²SCAN, with Löwdin's projections of the states", "program": "our DFT code", "known_error": "In our tests on 61 crystals, our DFT code and VASP agreed within 0.05 eV on a centre and 1 point on a share nine times in ten, but another choice of orbitals often changes a share by 10 to 60% of itself, and typically moves a centre by 0.1 eV, or by 0.3 for an early metal's d and 0.7 for a metal's p."}, "notes": ["Our DFT code projects the states on free atoms' orbitals, made orthogonal by Löwdin's method, and our own script averages over energy, so counts and shares are approximate.", "A shell's centre is the mean energy of the middle 80% of its filled states, over all its element's atoms, and its marks are the means around their 10% and 90% points. Its count includes its share of the bonds, so a formally empty shell has one too.", "Energies are from the Fermi level, and states are counted down to −12 eV, or −17 for Sn 5s and Sn 5p. A shell may have gaps between its marks, so its centre is a mean and needn't be a level. Weight in a distant band can pull a mark far out, and the centre too.", "Densities of states are of both spins, and are converged to about 5%, except beside narrow peaks and in dips. Those at the Fermi level are averaged over about 0.1 eV, so beside a steep edge they take in its tail.", "The rest of the states lies in shells that aren't named, such as most elements' outer s, or in no orbital, as between the atoms. Most metals' empty p shells aren't projected on, so their neighbours' counts and shares take in part of that weight.", "The empty d shell of Ca is projected on for the shares, and not for the counts.", "The d shell of Ca is wide enough to take in part of the neighbours' states, so its weight at the Fermi level can be too high.", "These states are calculated without spin–orbit coupling, which would split Sn 5p."], "structure": {"cell": {"a": 7.398, "b": 4.285, "c": 11.003}, "sites": [["Ca", "2a", 0, 0, 0], ["Ca", "2b", 0.5, 0, 0.1276], ["Ni", "2a", 0, 0, 0.2758], ["Ru", "2b", 0.5, 0, 0.8522], ["Sn", "4c", 0.1976, 0, 0.7091], ["Sn", "4c", 0.2934, 0, 0.4154]], "relaxed_in": "r²SCAN", "starting_structure": "a calculated one from the Open Quantum Materials Database"}, "values": {"filled_shells": {"Ni 3d": {"electrons_per_atom": 9.0, "centre_eV": -1.89, "lower_mark_eV": -2.9, "upper_mark_eV": -1.1}, "Ru 4d": {"electrons_per_atom": 7.8, "centre_eV": -1.93, "lower_mark_eV": -4.1, "upper_mark_eV": -0.7}, "Sn 5s": {"electrons_per_atom": 1.5, "centre_eV": -7.65, "lower_mark_eV": -9.9, "upper_mark_eV": -3.1}, "Sn 5p": {"electrons_per_atom": 3.0, "centre_eV": -3.07, "lower_mark_eV": -6.7, "upper_mark_eV": -0.8}}, "states_at_the_fermi_level_per_eV_per_atom": 0.37, "mean_states_per_eV_per_atom_in_ranges_from_the_fermi_level": {"−1.5 to 0 eV": 0.7, "−0.3 to 0 eV": 0.4, "0 to 0.3 eV": 0.4, "0 to 1.5 eV": 0.37}, "shares_at_the_fermi_level_percent": {"Sn 5p": 35, "Ru 4d": 25, "Ca 3d": 16, "Ni 3d": 11, "Sn 5s": 6, "the rest": 7}, "states_at_the_fermi_level_per_eV_per_atom_of_its_element": {"Ca 3d": 0.23, "Ni 3d": 0.34, "Ru 4d": 0.72, "Sn 5s": 0.045, "Sn 5p": 0.26}}, "ground_state": {"method": "r²SCAN", "program": "our DFT code", "energy_above_hull_meV_per_atom": 5, "magnetic_order": "none"}, "notes_on_the_results": {"notes": ["Within 1.5 eV of the Fermi level the density of states, per eV and atom and averaged over about 0.1 eV, is highest (1.43) at the lower end of that range. Within 1.5 eV of the Fermi level it is lowest (0.25) at +1.20 eV."]}, "run_times": {"this_property": ["Our DFT code, r²SCAN single point with density of states, 2 runs (8 atoms, 405 k-points, 2,601-point k-mesh for the density of states): 54 to 62 s each on 16 vCPUs (AMD EPYC).", "Of these, the runs added for the analysis of the shells (methods run: r²SCAN) used 17 vCPU-minutes.", "Of these, the runs added for the analysis of the Fermi level (methods run: r²SCAN) used 14 vCPU-minutes.", "A calculation may also rest on runs that weren't added for it."]}}